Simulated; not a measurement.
{"material": "Pm-3m LaAlO₃(110) on Fm-3m NbN(100)", "what": "A dielectric film's permittivity, and the inverse capacitance of its ideal interface, calculated in r²SCAN+rVV10", "check_against_measurements": "The interface capacitance from this method failed its check against measurements, so it is only an ideal, abrupt interface's and shouldn't be taken for a real device's. On six measured capacitors it did worse than guessing, being about 60 m²/F too low for two of amorphous Al₂O₃, for which sapphire stood in, and from 7 too low to 9 too high for the others. The permittivities were far better than guessing, but also missed the bars that were set beforehand: the static one through a few crystals with soft modes, and the electronic one narrowly.", "cell": {"method": "Both lattices are from r²SCAN+rVV10 in VASP, and the electrode is strained to fit the film. This is the pair's smallest fit, whose faces needn't be those that would grow. The learned potential PET-MAD, with D3's dispersion, relaxed 32 placings and chose the endings and how the two lie. r²SCAN+rVV10 in our DFT code then relaxed the stack to 0.01 eV/Å, within any symmetry that it nearly had, and with the electrode's last 3 Å held where that potential left it. The DFT runs have no spin. It wasn't searched for unstable modes, and nothing tests whether the two would react.", "film": {"bulk_lattice_lengths_A": [3.775, 3.775, 3.775], "atoms": 120, "thickness_between_outer_atoms_A": 20.8, "plane_at_the_interface_before_relaxing": "3 O"}, "electrode": {"bulk_lattice_lengths_A": [4.404, 4.404, 4.404], "atoms": 60, "thickness_between_outer_atoms_A": 9.0, "plane_at_the_interface_before_relaxing": "6 Nb and 6 N", "strain_in_the_plane": "+5.0% and −1.0%"}, "shortest_distance_across": "2.07 Å, from the electrode's Nb to the film's O"}, "definitions": "The permittivity is along the film's normal. For a film of thickness t, 1/C per area is t/(ε ε₀) plus this one interface's inverse capacitance, and a capacitor's other interface adds its own. t counts from where the film would begin if all its atoms had the density of its middle, and each Å by which that plane is moved into the film adds 11.29/ε m²/F. A negative value only means that the film acts thinner than t. The added oxide thickness is the same quantity in Å of SiO₂. The electrode's imperfect screening is included. A small part of that, the Fermi level's rise within its bands, was worked out from its levels outside the program. Here t counts from 1.45 Å above the electrode's highest atom. Our DFT code's own output counts t from the input's dielectric_boundary, midway between the two sides, and lacks that small part, so it prints another value.", "with_relaxed_ions": {"method": "r²SCAN+rVV10, on 4×3 k-points with 0.15 eV of Gaussian smearing. A charged sheet over the film draws in 3×10¹² electrons per cm², and the values come from a straight line through the potential's change in the film. The ions relax in its field, at 0 K, with the film free along its normal and in shear but clamped in its plane. Constant forces cancel those that the first relaxation left.", "program": "Our DFT code (PAW, 500 eV)", "known_error": "The permittivity was a median of 4% from measurements at room temperature, on 39 crystals, but four of the five measured above 30 came out 18 to 110% too high. The inverse capacitance failed its check, and in trials on about 40 stacks a thicker film, a tighter relaxation or an electrode's finer k-mesh moved it by up to 0.8 m²/F, but for one that then fell into another structure.", "warnings": ["Some of these results are doubtful; see the notes after them."], "errors_from_the_lines_bend_and_any_leak_alone": {"permittivity": 0.3, "inverse_capacitance_m2_per_F": 0.05}, "static_permittivity": 29.6, "inverse_interface_capacitance_m2_per_F": -0.3, "added_oxide_thickness_A": -0.1, "notes_on_the_results": {"warnings": ["The gate stack's results may be inaccurate because the permittivity varies by 1.1% near the middle of the film. Use a thicker film of one material."]}}, "with_frozen_ions": {"method": "r²SCAN+rVV10, on 4×3 k-points with 0.15 eV of Gaussian smearing. A charged sheet over the film draws in 3×10¹² electrons per cm², and the values come from a straight line through the potential's change in the film. The ions are frozen.", "program": "Our DFT code (PAW, 500 eV)", "known_error": "The permittivity was 5% too high on average, against 36 measured crystals. This inverse capacitance wasn't compared with measurements. A k-mesh twice as fine moved it by up to 0.3 m²/F on ten electrodes. VASP repeated it within 0.5 on five of the six stacks that had a value in both codes.", "warnings": ["Some of these results are doubtful; see the notes after them."], "errors_from_the_lines_bend_and_any_leak_alone": {"permittivity": 0.02, "inverse_capacitance_m2_per_F": 0.1}, "electronic_permittivity": 4.48, "inverse_interface_capacitance_m2_per_F": 0.1, "added_oxide_thickness_A": 0.0, "notes_on_the_results": {"warnings": ["The gate stack's results may be far off because 0.6% of the carriers leaked into the film. Try fewer carriers or a smaller smearing width. If the film atoms closest to the channel are conducting, move dielectric_boundary past them."]}}, "bulk_crystal": {"method": "The dielectric response of the film's bulk crystal in r²SCAN+rVV10, along the film's normal, at 0 K and in a fixed cell", "program": "our DFT code", "known_error": "Against measurements, the electronic value was 5% too high on average (41 crystals). The static one was a median of 5% off (43), but up to 60% too high where a mode is soft, and over three times too high in rutile.", "pressure_at_this_lattice_GPa": 0.5, "static_permittivity": 29.5, "electronic_permittivity": 4.48}, "structure": {"about": "As relaxed above. The first 120 atoms are the film's.", "cell_in_the_plane_A": [[3.775, 5.338], [-7.55, 5.338]], "symbols": "O La Al O O O La Al O O O La Al O O O La Al O O O La Al O O O La Al O O O La Al O O O La Al O O O La Al O O O La Al O O O La Al O O O La Al O O O La Al O O O La Al O O O La Al O O O La Al O O O La Al O O O La Al O O O La Al O O O La Al O O O La Al O O O La Al O O O La Al O O O La Al O O Nb N Nb N Nb N Nb N Nb N Nb N Nb N Nb N Nb N Nb N Nb N Nb N Nb N Nb N Nb N Nb N Nb N Nb N Nb N Nb N Nb N Nb N Nb N Nb N Nb N Nb N Nb N Nb N Nb N Nb N", "positions_A": "-1.75 6.92 37.49; -3.64 7.90 36.56; -1.75 5.44 36.42; -3.64 5.15 36.58; -1.75 9.21 35.32; -1.75 6.49 34.95; -3.64 10.59 33.80; -1.75 7.96 33.82; -3.64 7.97 33.82; -1.75 6.71 32.37; -5.53 4.03 32.56; -3.64 7.94 31.13; -5.53 5.29 31.13; -3.64 10.61 31.14; -5.53 3.89 29.86; -1.75 6.56 29.73; -3.64 5.28 28.46; -1.75 7.95 28.46; -3.64 7.95 28.46; -1.75 6.66 27.07; -5.53 3.99 27.17; -3.64 7.95 25.79; -1.75 5.28 25.78; -3.64 5.28 25.79; -1.76 9.23 24.50; -1.75 6.56 24.39; -3.63 5.27 23.10; -1.75 7.95 23.11; -3.63 7.93 23.09; -1.72 6.67 21.68; -5.53 4.03 21.85; -3.62 7.93 20.50; -1.75 5.27 20.39; -3.63 5.35 20.46; -1.71 9.12 19.25; -1.66 6.57 18.87; -3.59 5.25 17.67; -1.77 8.07 17.75; -3.65 7.75 17.49; -5.63 4.30 16.79; -5.53 6.92 37.49; 0.13 2.56 36.56; -5.53 5.44 36.42; -3.64 10.49 36.58; 2.02 3.88 35.32; -5.53 6.49 34.95; 0.14 5.25 33.80; 2.02 2.62 33.82; 0.14 2.63 33.82; -5.53 6.71 32.37; 2.02 4.03 32.56; 0.13 2.61 31.13; 2.02 5.29 31.13; 0.14 5.27 31.14; 2.02 3.89 29.85; -5.53 6.56 29.73; 0.14 -0.06 28.46; 2.02 2.61 28.46; 0.14 2.61 28.46; -5.53 6.66 27.07; 2.03 3.99 27.17; 0.14 2.61 25.79; -5.53 5.28 25.78; 0.14 -0.05 25.78; 2.04 3.89 24.50; -5.52 6.56 24.39; 0.14 -0.05 23.11; -5.53 7.95 23.11; 0.13 2.61 23.14; -5.54 6.69 21.69; 2.04 4.01 21.85; 0.09 2.60 20.45; -5.51 5.28 20.41; 0.14 -0.01 20.42; 2.15 3.84 19.23; -5.47 6.47 18.93; -3.74 10.56 17.76; 1.97 2.63 17.90; 0.13 2.47 18.02; 1.76 3.87 16.67; -1.75 1.59 37.49; 0.13 7.90 36.56; 2.02 5.44 36.42; 0.13 5.15 36.58; -1.75 3.88 35.32; 2.02 6.49 34.96; -3.64 5.25 33.79; -1.75 2.62 33.82; -3.64 2.63 33.82; -1.75 1.37 32.37; -1.75 4.03 32.56; -3.64 2.61 31.13; -1.75 5.29 31.13; -3.64 5.28 31.14; -1.75 3.89 29.86; -1.75 1.22 29.73; 0.14 5.28 28.46; -1.75 2.61 28.46; -3.64 2.61 28.46; -1.75 1.32 27.08; -1.75 3.99 27.17; 0.14 7.95 25.79; 2.02 5.28 25.78; 0.13 5.27 25.78; -1.76 3.90 24.50; -1.76 1.23 24.41; 0.13 5.27 23.11; -1.76 2.61 23.13; 0.13 7.95 23.11; -1.76 1.31 21.74; -1.76 4.00 21.84; 0.15 7.92 20.47; 2.01 5.27 20.45; 0.13 5.21 20.43; -1.92 3.83 19.23; 1.90 6.59 19.04; 0.31 5.45 17.58; -1.65 2.77 17.74; -3.61 2.61 17.26; -1.57 4.42 16.81; -1.41 5.32 6.26; 0.80 5.76 6.00; 0.81 5.78 8.18; -1.39 5.33 8.35; -1.37 5.17 10.58; 0.81 5.79 10.48; 0.61 5.55 12.71; -1.47 5.73 12.66; -1.41 4.94 14.71; 0.66 5.76 14.85; 1.11 3.54 6.26; -4.24 9.32 6.00; -4.23 9.34 8.18; 1.12 3.55 8.35; 0.90 3.56 10.62; -4.35 9.27 10.40; -3.95 9.40 12.60; 1.54 3.65 12.66; 1.08 3.55 14.74; -4.09 9.48 14.77; -3.92 7.10 6.26; -1.72 7.54 6.00; -1.71 7.56 8.18; -3.91 7.11 8.35; -3.81 7.21 10.54; -1.67 7.55 10.47; -1.71 7.78 12.69; -3.91 7.10 12.66; -3.86 7.40 14.71; -1.78 7.49 14.95; -3.30 2.65 6.26; -1.09 3.09 6.00; -1.08 3.11 8.18; -3.28 2.66 8.35; -3.28 2.81 10.57; -1.17 2.94 10.38; -1.10 2.99 12.61; -3.25 2.50 12.69; -3.48 2.64 14.78; -1.15 2.92 14.82; -0.78 0.87 6.26; -6.12 6.65 6.00; -6.11 6.67 8.18; -0.77 0.88 8.35; -0.67 0.74 10.49; -6.07 6.73 10.46; -6.21 6.83 12.67; -0.88 0.82 12.62; -0.55 1.01 14.71; -6.00 6.70 14.99; -5.81 4.43 6.26; -3.61 4.87 6.00; -3.60 4.89 8.18; -5.80 4.44 8.35; -5.91 4.48 10.55; -3.63 4.96 10.44; -3.39 4.78 12.65; -5.55 4.76 12.63; -5.63 4.39 14.72; -3.55 4.94 14.89"}, "run_times": ["structure search with the learned potential PET-MAD and D3 (180 atoms): 398 s on 16 vCPUs (AMD EPYC).", "r²SCAN+rVV10 relaxation of the stack in our DFT code (180 atoms): 803 s on 32 vCPUs (AMD EPYC).", "r²SCAN+rVV10 gating of the stack with frozen ions in our DFT code (180 atoms): 573 s on 32 vCPUs (AMD EPYC).", "r²SCAN+rVV10 gating of the stack with relaxed ions in our DFT code (180 atoms): 4,807 s on 60 vCPUs (Intel Xeon).", "r²SCAN+rVV10 dielectric response of the bulk crystal in our DFT code (5 atoms): 20 s on 16 vCPUs (AMD EPYC)."]}